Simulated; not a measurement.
{"formula": "C13H14N2O5S", "space_group": "P-1", "property": "band gap", "method": {"name": "HSE06, without phonons or spin–orbit coupling, but for the values that name the coupling", "program": "dft", "known_error": ""}, "notes": ["HSE06's band edges were sought on its k-mesh, at points where the ground state's bands lie at or near their edges, and where its own levels pointed to a narrower gap. So a place that symmetry doesn't fix is usually taken from those bands, and is only rough.", "Coordinates of k are in the reciprocal axes of the conventional cell."], "values": {"band_gap_eV": 3.37, "gap_type": "indirect, but nearly direct", "valence_top_at": "zone-boundary point k = (−0.5, 0.5, 0.5)", "conduction_bottom_at": "zone-boundary point k = (0.5, 0, −0.5)", "least_direct_gap_eV": 3.39, "least_direct_gap_at": "near k = (−0.45, 0.31, 0.44)", "band_gap_with_spin_orbit_eV": 3.37}, "structure": {"cell": {"a": 7.291, "b": 8.841, "c": 11.132, "alpha": 92.5, "beta": 107.89, "gamma": 97.27}, "sites": [["C", "2i", 0.0641, 0.3013, 0.4451], ["C", "2i", 0.1595, 0.7792, 0.1709], ["C", "2i", 0.1714, 0.7098, 0.0614], ["C", "2i", 0.1917, 0.9399, 0.1933], ["C", "2i", 0.1965, 0.0199, 0.3071], ["C", "2i", 0.2158, 0.7994, 0.9695], ["C", "2i", 0.232, 0.0261, 0.0989], ["C", "2i", 0.238, 0.1755, 0.3231], ["C", "2i", 0.2446, 0.9591, 0.9879], ["C", "2i", 0.2604, 0.2632, 0.2213], ["C", "2i", 0.3192, 0.2973, 0.7177], ["C", "2i", 0.3529, 0.3833, 0.8432], ["C", "2i", 0.4203, 0.3046, 0.5263], ["H", "2i", 0.0258, 0.7967, 0.5355], ["H", "2i", -0.0104, 0.3406, 0.3537], ["H", "2i", 0.093, 0.3933, 0.5194], ["H", "2i", 0.1305, 0.7113, 0.2435], ["H", "2i", 0.151, 0.5862, 0.0451], ["H", "2i", 0.1718, 0.956, 0.3831], ["H", "2i", 0.2743, 0.8014, 0.8118], ["H", "2i", 0.2305, 0.4464, 0.8352], ["H", "2i", 0.2989, 1.003, 0.7014], ["H", "2i", 0.2761, 0.0295, 0.9175], ["H", "2i", 0.3544, 0.303, 0.9149], ["H", "2i", 0.3778, 0.8592, 0.6568], ["H", "2i", 0.4857, 0.466, 0.8717], ["H", "2i", 0.4646, 0.5509, 0.3118], ["O", "2i", 0.2067, 0.1764, 0.682], ["O", "2i", 0.2286, 0.7263, 0.8656], ["O", "2i", 0.2594, 0.1821, 0.1135], ["O", "2i", 0.2779, 0.4024, 0.2213], ["O", "2i", 0.3598, 0.9133, 0.7301], ["N", "2i", 0.2476, 0.2579, 0.4385], ["N", "2i", 0.4203, 0.3653, 0.6438], ["S", "2i", 0.3643, 0.7001, 0.4977]], "relaxed_in": "r²SCAN+rVV10", "starting_structure": "a measured one from the Crystallography Open Database"}, "ground_state": {"method": "r²SCAN+rVV10", "program": "dft", "energy_above_hull_meV_per_atom": 199, "band_gap_eV": 2.67, "magnetic_order": "none"}, "notes_on_the_results": {"notes": ["Spin–orbit coupling doesn't change the gap in r²SCAN on this structure, and so is taken not to change HSE06's.", "The remaining notes are on the crystal's structure and ground state.", "Its volume ends 7% smaller than in the measured structure from which it began. The calculation leaves out thermal and zero-point expansion."]}, "run_times": {"this_property": ["HSE06 single point with band energies (70 atoms, 18 k-points, bands at 7 k-points): 1.8 min on 32 vCPUs (Intel Xeon).", "r²SCAN single point, 2 runs (70 atoms): 17 s (18 k-points) and 35 s (60 k-points) on 16 vCPUs (Intel Xeon).", "r²SCAN single point with band energies, 3 runs (70 atoms, 18 k-points): from 17 s (bands at 15 k-points) to 79 s (bands at 96 k-points) on 16 vCPUs (Intel Xeon), summing to 2.1 min.", "r²SCAN+SOC single point with band energies (70 atoms, 18 k-points, with a search for the band edges over many further k-points): 53 s on 16 vCPUs (Intel Xeon).", "Together these used 2.0 vCPU-hours.", "Of these, the runs added for a study of the band edges with spin–orbit coupling (methods run: r²SCAN, r²SCAN+SOC) used 61 vCPU-minutes.", "A calculation may also rest on runs that weren't added for it."]}}